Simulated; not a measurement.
{"property": "XPS core-level shifts at a defect", "host": "silicon", "formula": "Si", "space_group": "Fd-3m", "defect": "Ge on a site of Si next to S on a site of Si", "symbol": "Ge_Si–S_Si(+2)", "charge": 2, "series": ["Core-level shifts of S in silicon", "Core-level shifts of the host's atoms around a guest on a site of Si next to S on a site of Si in silicon"], "method": "Every value is calculated by DFT, and not measured, in the plane-wave PAW program VASP 6.6.1. The cell has 216 sites, on a lattice from r²SCAN in our DFT code, with one mean-value k-point, a cutoff of 410 eV, a finer grid for the density than usual and the PAW files Ge_d_GW, S_GW and Si_GW. The start is the lowest state of this charge in an earlier search of many sites, shapes and spins, in r²SCAN and HSE06. Its relaxation is in the meta-GGA r²SCAN, as a closed shell. That state's bonds, charges and core levels are used to choose at most three atoms, within 5.5 Å of the defect. On that structure, r²SCAN, the screened hybrid HSE06 and the GGA PBEsol give each one's binding energy as the difference of two total energies (ΔSCF), without and with a whole core hole. Its electron leaves the cell, the valence electrons relax, and the atoms and the other core electrons are held. The hole has no spin, and there is no spin–orbit coupling. Such an energy holds a constant of the PAW file, so only its shift is given, from a reference in the same supercell. Our own code aligns each cell with the perfect one by its far atoms' core levels, and takes out the potential of a charged defect's images, as Kumagai and Oba's point charges (Phys. Rev. B 89, 195205) in the crystal's calculated static permittivity. The warm-ups start from neutral atoms' density, which in a charged cell draws a harmless warning from VASP's mixer (BRMIX).", "definitions": "A positive shift is to a higher binding energy. It's that between two peaks of one sample, with one Fermi level, in the limit of few defects. A defect that moves the Fermi level also moves all the peaks together, which isn't counted. A charged defect's own potential is counted, with no screening by free carriers or by a nearby defect of the other sign. The initial-state part is from the Kohn–Sham core level in the ground state, and the screening part is the rest, which is negative where the electrons screen the hole better than at the reference. The final state is the one that an SCF with a closed shell reached, and there are no satellites, widths or intensities. Few atoms lie beside a dilute defect, so a shift doesn't show that its peak could be seen. A small v is a vacancy.", "lab_check": "This method missed its lab check, whose mark was a mean miss of 25%. On 36 shifts of a host's atom with one or two known bonds changed, r²SCAN's mean miss was 0.63 eV, or 56% of the measured shifts' mean size (59% in HSE06 and 52% in PBEsol). Of the 34 that were measured at 0.3 eV or more, it gave 33 the right sign and 1 almost no shift, but it gave the smaller shift of Si–H in silicon the wrong sign. All are lines of O, C, Si, Ge or As, so no metal's line was checked, and none was measured at a lone defect in a bulk crystal. They are of the same bond at a surface, at an interface or in a film, where its strain, screening and charge differ. Our shift was too large in 13 of the 14 where our defect was charged (mostly O–H), and too small in 15 of the 22 where it was neutral. On 6 shifts between two forms of a guest, mostly in heavily doped or implanted samples, r²SCAN's mean miss was 2.55 eV (89%), with every sign right. Most of that miss is from two shifts in SiO₂ between forms of opposite charge, which it made about 2.5 times too large.", "known_error": "In our tests in r²SCAN, a cell about twice as large moved 35 shifts at 16 charged defects by a mean 0.02 eV (1.5% of their mean size) and at most 0.08, and 12 shifts at 6 neutral ones by a mean 0.04 eV (6%) and at most 0.15, at a deep defect in silicon. A cutoff of 600 eV with harder PAW files for the light elements moved 20 shifts by a mean 0.01 eV (0.7%). Like atoms' core levels in the perfect cells differ by up to 0.04 eV, and mostly by under 0.01, so a shift of under 0.1 eV means little. Searching 61 defects again, with three times the random moves, found a lower state at 7 of their 183 stable charges (4%).", "notes": ["With one k-point, atoms that should be alike beside a deep defect in silicon can differ in their places and shifts, and the most shifted of them is the one given. ", "In our tests on a few gas molecules, the frozen core of this PAW file for S made S 2p shifts about 6% larger than all-electron ΔSCF's in PySCF.", "In our tests on a few gas molecules, the frozen core of this PAW file for Si made Si 2p shifts about 10% larger than all-electron ΔSCF's in PySCF with bonds to F or Cl, and about 20% with bonds to O."], "lines": [{"line": "Ge 2p", "atom": "Ge1", "which": "the defect's own Ge", "neighbours_in_r²SCAN": "3 Si at 2.39 Å and 1 S at 2.59 Å", "against": "the line of Ge_Si(0) in the same crystal", "no_value": {"r²SCAN": "With the core hole, the far atoms feel about half of the usual charge or less, by a rough test of ours. So unless a filled defect level is only polarised, the valence band may have given the defect much of an electron, leaving a hole spread over the cell, whose energy this cell can't give."}}, {"line": "S 2p", "atom": "S2", "which": "the defect's own S", "neighbours_in_r²SCAN": "3 Si at 2.39 to 2.40 Å and 1 Ge at 2.59 Å", "against": "the line of S_Si(0) in the same crystal", "note": "With the hole the lowest empty level lies only 0.05 eV in PBEsol above the highest filled one, at this k-point, and the far atoms feel only part of the charge that they do of a hole in the perfect crystal (71% in r²SCAN and 58% in PBEsol). So some charge may have fallen towards that hole, or another final state may lie close by, and this shift is less sure. With the hole in the reference the far atoms feel only part of the charge that they do of a hole in the perfect crystal (62% in r²SCAN, 72% in HSE06 and 60% in PBEsol). So some charge may have fallen towards that hole, or another final state may lie close by, and this shift is less sure.", "shift_eV": {"r²SCAN": 1.27, "HSE06": 1.34, "PBEsol": 1.12}, "agreement_between_methods": "The three methods agree on the sign. They span 0.22 eV, or 18% of their mean size.", "parts_in_r²SCAN_eV": {"initial_state": 1.16, "screening": 0.11}, "alignment_and_images_included_in_r²SCAN_eV": 0.4, "reference_sites_in_r²SCAN": [{"neighbours": "4 Si at 2.39 to 2.49 Å"}]}, {"line": "Si 2p", "atom": "Si8", "which": "the Si whose bonds the defect changes most, or one of several such, which is on or near a site of its own, 2.4 Å from the nearest part of the defect", "neighbours_in_r²SCAN": "3 Si at 2.36 Å and 1 S at 2.40 Å", "against": "the line of Si in the perfect crystal", "note": "With the hole the lowest empty level lies only 0.10 eV in r²SCAN above the highest filled one, at this k-point, and the far atoms feel only part of the charge that they do of a hole in the perfect crystal (66% in r²SCAN). So some charge may have fallen towards that hole, or another final state may lie close by, and this shift is less sure.", "shift_eV": {"r²SCAN": 1.51, "HSE06": 1.64}, "no_value": {"PBEsol": "With the core hole, the far atoms feel about half of the usual charge or less, by a rough test of ours. So unless a filled defect level is only polarised, the valence band may have given the defect much of an electron, leaving a hole spread over the cell, whose energy this cell can't give."}, "agreement_between_methods": "The two methods agree on the sign. They span 0.13 eV, or 8% of their mean size.", "parts_in_r²SCAN_eV": {"initial_state": 1.58, "screening": -0.07}, "alignment_and_images_included_in_r²SCAN_eV": 0.4, "reference_sites_in_r²SCAN": [{"neighbours": "4 Si at 2.36 Å"}]}], "structure_in_r²SCAN": {"shape": "One Ge lies on a 4-fold site of Si, with 3 Si at 2.39 Å and 1 S at 2.59 Å. One S lies on a 4-fold site of Si, with 3 Si at 2.39 to 2.40 Å and 1 Ge at 2.59 Å. Those two atoms are 2.59 Å apart.", "largest_force_eV_per_Å": 0.02, "triplet_above_the_closed_shell_at_this_structure_and_k_point_eV": 0.7, "nearest_and_most_shifted_atoms": {"columns": "atom, x, y and z (Å from the defect's middle), and initial-state shift (eV; Ge 2p, S 2p and Si 2p) from its own site in the perfect crystal, or for one of the defect's own atoms from its reference", "rows": ["Ge1 -0.749 0.743 0.749 +1.41", "S2 0.749 -0.743 -0.749 +1.16", "Si3 2.114 0.672 -2.113 +1.55", "Si4 -2.055 -0.779 2.056 +0.72", "Si5 -2.053 2.052 -0.774 +0.71", "Si6 0.774 2.052 2.053 +0.71", "Si7 -0.672 -2.113 -2.108 +1.58", "Si8 2.109 -2.113 0.672 +1.58", "Si9 -3.382 0.665 3.383 +0.50", "Si10 -3.382 3.382 0.665 +0.49", "Si11 -0.665 3.382 3.383 +0.49", "Si12 3.443 -0.746 -3.442 +0.60", "Si13 0.746 -3.442 -3.441 +0.60", "Si14 3.441 -3.442 -0.746 +0.60", "Si15 3.432 2.008 -0.677 +0.64", "Si16 0.678 2.008 -3.432 +0.64", "Si17 0.674 -3.433 2.009 +0.64", "Si18 -2.009 -3.433 -0.674 +0.64"]}, "references": {"Ge_Si(0)": "One Ge lies on a 4-fold site of Si, with 4 Si at 2.39 to 2.40 Å.", "S_Si(0)": "One S lies on a 4-fold site of Si, with 4 Si at 2.39 to 2.49 Å."}, "primitive_cell_Å": ["0.0000 2.7221 -2.7221", "-2.7221 -2.7221 0.0000", "0.0000 2.7221 2.7221"], "supercell_matrix": [[-3, -6, -3], [-3, 0, 3], [-3, 0, -3]], "nearest_image_Å": 16.3}, "run_times": ["r²SCAN relaxation in VASP, with core levels and a triplet's single point, 3 runs (216 atoms): 1,030 to 1,814 s each on 16 vCPUs (AMD EPYC).", "r²SCAN relaxation of the perfect cell in VASP, with core levels (216 atoms): 643 s on 16 vCPUs (AMD EPYC).", "r²SCAN single point in VASP, and its Bader charges in critic2 (216 atoms): 1,472 s on 16 vCPUs (AMD EPYC).", "r²SCAN single points without a core hole and with each, in VASP, from a semilocal warm-up, 4 runs (216 atoms): 648 to 1,708 s each on 16 vCPUs (AMD EPYC, Intel Xeon).", "HSE06 single point without a core hole, in VASP, from a semilocal warm-up, 3 runs (216 atoms): 1,165 to 2,037 s each on 16 vCPUs (AMD EPYC, Intel Xeon).", "HSE06 single point with a core hole, in VASP, from a semilocal warm-up, 4 runs (216 atoms): 1,257 to 2,759 s each on 16 vCPUs (AMD EPYC).", "PBEsol single points without a core hole and with each, in VASP, from a semilocal warm-up, 3 runs (216 atoms): 422 to 1,037 s each on 16 vCPUs (AMD EPYC).", "PBEsol single point without a core hole, in VASP, from a semilocal warm-up (216 atoms): 143 s on 16 vCPUs (Intel Xeon)."]}